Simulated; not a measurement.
{"formula": "YRuGa4", "space_group": "Pmma", "property": "optical response and colour of a metal", "method": {"name": "r²SCAN", "program": "dft", "known_error": "In our tests on 21 metals, its reflectance near 633 nm missed the measured one by 4 percentage points in the median, but by 19 to 28 in copper, TiN and AuAl₂, and in an earlier test by 38 in VN."}, "notes": ["The spectrum is that of independent particles, without local fields or spin–orbit coupling. The free electrons' damping isn't calculated, but taken as 0.1 eV. The transitions between bands are smeared by 0.1 eV, and their lifetimes, which would smooth peaks and dips, are left out.", "A reflectance is a flat surface's at normal incidence, and the colour is that of its mirror reflection in daylight. They and ε are means over polarisations. The film is free-standing and has that mean ε, and the sunlight is AM1.5G. The sphere is far smaller than the wavelength, and a value for a range is a mean over photon energy.", "The lowest plasmon is taken as the first energy at which ε₁ rises through zero with an ε₂ under 2, or under 5 if that zero is sharp. The strongest peak of energy loss can lie far higher. Over 8 eV ε₁ often grazes zero, so the plasmon can be many eV wide, and another zero could have counted. Its energy hasn't been tested against measurement."], "values": {"unscreened_plasma_energy_of_free_electrons_eV": 3.78, "least_unscreened_plasma_energy_over_polarisations_eV": 3.43, "polarisation_of_plasmon_and_onset": "along b", "lowest_plasmon_eV": 14.72, "interband_onset_eV": null, "reflectance_percent": {"450 nm": 50, "550 nm": 51, "633 nm": 52, "650 nm": 52}, "permittivity_at_633_nm": {"ε1": 5.0, "ε2": 22}, "interband_ε2": {"0.5 eV": 22, "0.75 eV": 19, "1 eV": 23, "1.25 eV": 25, "1.5 eV": 28, "2 eV": 21, "3 eV": 17, "5 eV": 12}, "colour_CIELAB": {"L*": 77, "a*": -1, "b*": 1, "C*": 1}, "sunlight_absorbed_by_an_opaque_piece_percent": 46, "daylight_through_a_10_nm_film_percent": 20, "width_of_hyperbolic_range_eV": 0.0, "absorption_of_a_small_sphere_in_water_um2_per_um3": {"400 to 700 nm": 12, "700 to 1350 nm": 4.3}, "mean_interband_ε2_from_800_to_2500_nm": 23}, "structure": {"cell": {"a": 7.722, "b": 4.05, "c": 6.823}, "sites": [["Y", "2e", 0.25, 0, 0.3712], ["Ru", "2e", 0.25, 0, 0.8009], ["Ga", "2a", 0, 0, 0], ["Ga", "2f", 0.25, 0.5, 0.0475], ["Ga", "4j", 0.0645, 0.5, 0.6788]], "relaxed_in": "r²SCAN", "starting_structure": "a calculated one from the Alexandria database"}, "ground_state": {"method": "r²SCAN", "program": "dft", "energy_above_hull_meV_per_atom": 48, "magnetic_order": "none"}, "notes_on_the_results": {"notes": ["The free electrons' plasma energy is 3.78 eV (3.4 along a, 4.4 along b and 3.5 along c). The plasmon is given for light polarised along b, where the crystal conducts best. That polarisation's ε₁ first rises through zero at 0.89 eV, but with an ε₂ of 20 that is too damped to count as a plasmon. The lowest zero that is sharp, or has little loss, is the plasmon at 14.72 eV.", "Up to 8 eV, the mean ε₂ of the transitions between bands has a local peak of 29 at 1.6 eV. For light polarised along b, the ε₂ of the transitions between bands is already over 1 at 0.3 eV, the lowest energy that is looked at, so no onset is given. A clear window, in which it stays under 1 just above the plasmon, is looked for only where the plasmon lies under 5 eV.", "At 633 nm, depending on the polarisation, it reflects 54% along a, 49% along b and 53% along c, a contrast of 5 points.", "The absorption of a small sphere of it in water has no strong, clear peak between 0.5 and 5 eV, but rises to 45 μm² per μm³ by 5 eV. The sphere's plasmon needs ε₁ near −3.5 and a small ε₂.", "From 2.55 eV to 3.71 eV, ε₁ is negative for one polarisation and positive for another, and that is the widest of several such stretches. But to count as hyperbolic it has to be larger in size than ε₂ in both, and no such range is 0.05 eV wide. Within that stretch it comes nearest at 2.80 eV, where ε is 2.3 + 18i along a, 6.3 + 14i along b and −4.6 + 20i along c."]}, "run_times": {"this_property": ["r²SCAN single point with independent-particle optics (12 atoms, 320 k-points, 160-point k-mesh for the optics, 163 bands, k·p interpolation between the k-points): 99 s on 4 vCPUs (AMD EPYC)."]}}